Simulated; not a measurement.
{"formula": "Zr3Au", "space_group": "Pm-3n", "property": "relaxed structure and ground state", "method": {"name": "RPBE", "program": "dft", "in_general": "The crystal is relaxed with density functional theory in a plane-wave PAW code, using RPBE, a GGA functional, with spin. DFT starts from a learned potential's guess (PET-MAD or PET-OMat) where that lies near the starting structure, and from the starting structure too where the guess goes far. A few collinear magnetic orders are tried wherever a moment survives, and the relaxation keeps the starting symmetry unless such an order lowers it. All this is at 0 K, for perfectly ordered crystals, without zero-point energy, spin–orbit coupling, a Hubbard U or long-range dispersion forces."}, "structure": {"cell": {"a": 5.564}, "sites": [["Zr", "6c", 0.25, 0, 0.5], ["Au", "2a", 0, 0, 0]], "relaxed_in": "RPBE", "starting_structure": "a measured one from the Crystallography Open Database", "before_relaxation": {"space_group": "Pm-3n", "cell": {"a": 5.486}, "sites": [["Zr", "6c", 0.25, 0, 0.5], ["Au", "2a", 0, 0, 0]]}}, "values": {"volume_Å3_per_atom": 21.53, "density_g_per_cm3": 9.08, "formation_energy_eV_per_atom": -0.343, "band_gap_eV": 0.0, "magnetic_order": "none"}, "measured": ["Measured at an unlisted temperature: a = 5.486 Å (Zeitschrift für Metallkunde 53, 433, 1962; COD 1510331). The relaxed volume is 4.3% larger."], "notes_on_the_results": {"notes": ["Relaxed Zr₃Au: space group Pm-3n, 8 atoms in the primitive cell, 21.53 Å³ per atom, 9.08 g/cm³", "Neighbours: Zr has 10 Zr (2 at 2.78 and 8 at 3.41 Å) and 4 Au at 3.11 Å. Au has 12 Zr at 3.11 Å [icosahedron].", "Formation energy: −0.343 eV per atom, from hcp Zr (space group P6_3/mmc) and fcc Au (space group Fm-3m).", "Magnetism: no moments. No lower state came from starting with parallel or opposed spins.", "Band gap (RPBE): none, so it is a metal. The density of states at the Fermi level, averaged over about 0.1 eV, is 1.09 per eV per atom."]}, "run_times": {"this_calculation": ["RPBE single point, 14 runs: from 4 s (8 atoms, 54 k-points, spin-polarised) to 81 s (16 atoms, 128 k-points, spin-polarised, light settings) on 4 vCPUs, summing to 4.9 min.", "RPBE single point, 2 runs (16 atoms, 128 k-points, spin-polarised, light settings): 9 to 14 s each on 16 vCPUs.", "RPBE relaxation (8 atoms, 256 k-points, 5 steps): 11 s on 4 vCPUs (AMD EPYC).", "RPBE single point with band energies (8 atoms, 256 k-points, bands at 68 k-points): 14 s on 4 vCPUs (Intel Xeon).", "Together these used 27 vCPU-minutes."]}}